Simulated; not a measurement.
{"material": "amorphous Zr₆₄Si₃₆ oxide", "nominal_atomic_percent": {"O": 66.67, "Si": 12.0, "Zr": 21.33}, "how_its_cells_were_made": "The learned potential PET-MAD-S 1.6 cooled 6 melts of about 100 atoms (starting temperature 3700 to 4100 K) at 82 to 90 K/ps, with its pressure corrected to DFT's, to 45% of their starting temperature, and then to 300 K in a few ps. VASP, in r²SCAN+rVV10 without spin, then relaxed each glass's atoms and volume at 0 K. Springs kept the hot anions from pairing. So fast a quench leaves more disorder than a real glass has, and the composition may really crystallise or unmix.", "cell": "Number 2 of 6. One cell's values scatter about the glass's.", "atoms_in_the_cell": {"O": 66, "Si": 12, "Zr": 21}, "structure": {"method": "A learned potential's quench, last relaxed in r²SCAN+rVV10 by our DFT code.", "cubic_cell_side_angstrom": 10.808, "positions_angstrom": {"O": [[8.19, 1.5, 0.23], [6.8, 9.9, 1.65], [8.14, 6.77, 7.08], [6.1, 5.96, 2.82], [5.06, 1.53, 1.27], [7.01, 0.62, 5.16], [8.66, 1.04, 3.23], [8.65, 5.78, 3.65], [2.81, 8.19, 1.66], [5.82, 2.67, 6.69], [2.32, 8.13, 9.15], [7.3, 6.55, 10.61], [2.96, 10.62, 8.94], [3.14, 2.19, 7.96], [10.64, 6.26, 8.32], [0.41, 2.6, 3.75], [0.15, 10.54, 3.82], [3.02, 2.62, 2.34], [1.89, 9.01, 6.6], [3.02, 1.87, 10.54], [1.49, 6.16, 0.04], [9.78, 5.33, 0.01], [3.3, 4.39, 6.52], [1.84, 6.48, 6.75], [5.45, 3.37, 3.35], [6.78, 8.31, 5.25], [1.03, 3.02, 6.41], [4.9, 8.44, 3.24], [9.68, 0.11, 8.89], [2.5, 10.74, 4.83], [0.28, 1.74, 1.32], [2.44, 7.82, 4.31], [10.15, 2.55, 9.65], [5.27, 1.26, 9.19], [7.18, 10.3, 9.36], [1.51, 4.31, 8.36], [5.92, 7.79, 8.56], [9.94, 8.96, 7.49], [4.12, 7.53, 6.23], [0.22, 5.13, 4.61], [6.92, 4.02, 0.9], [9.57, 1.37, 5.66], [4.72, 0.03, 3.85], [8.58, 9.4, 3.92], [10.74, 6.58, 2.26], [4.16, 5.42, 9.21], [2.84, 0.01, 1.61], [4.25, 4.71, 1.21], [3.55, 2.15, 5.16], [7.58, 4.53, 9.05], [0.85, 4.26, 1.65], [7.76, 9.87, 7.1], [8.61, 8.4, 9.55], [9.48, 3.97, 7.08], [10.26, 7.47, 4.85], [4.69, 0.06, 6.51], [4.96, 7.12, 0.5], [3.59, 4.99, 3.64], [6.11, 5.19, 6.13], [0.76, 0.67, 7.15], [9.64, 10.06, 1.52], [7.81, 3.18, 4.75], [9.23, 3.51, 2.01], [4.87, 9.74, 10.68], [0.92, 10.05, 10.33], [7.97, 1.97, 7.75]], "Si": [[9.53, 10.43, 3.07], [0.3, 5.63, 0.98], [3.44, 1.48, 1.26], [8.24, 1.6, 4.72], [2.54, 7.7, 5.93], [0.01, 3.02, 2.27], [8.64, 9.69, 8.5], [10.2, 6.24, 3.77], [2.35, 3.38, 7.33], [4.06, 3.84, 2.57], [3.96, 0.6, 5.19], [3.63, 1.25, 9.16]], "Zr": [[0.84, 1.2, 5.05], [8.84, 6.41, 9.06], [8.82, 8.38, 5.83], [6.48, 9.72, 3.66], [6.44, 8.38, 10.34], [3.08, 9.44, 3.24], [5.96, 7.17, 6.69], [7.46, 3.88, 7.04], [2.29, 6.12, 9.02], [6.38, 0.67, 7.4], [8.66, 3.48, 10.77], [4.74, 3.8, 5.35], [0.3, 5.15, 6.59], [10.05, 2.0, 7.73], [1.05, 9.75, 8.18], [2.89, 9.27, 10.72], [10.24, 0.5, 0.1], [4.29, 6.66, 2.42], [6.4, 0.55, 0.26], [5.64, 5.32, 10.57], [7.37, 4.43, 2.94]]}}, "density": {"method": "The volume that VASP's r²SCAN+rVV10 gave after the learned potential's quench.", "known_error": "It was 4% from the measured density (root mean square) in 45 oxide glasses and dense films.", "g_per_cm3": 4.35}, "thermal_conductivity": {"method": "Calculated by the harmonic theory of Allen and Feldman, in r²SCAN+rVV10 without spin, by our plane-wave PAW DFT code. That relaxed the cell's atoms again at its volume, to 0.003 eV/Å, and found its force constants by perturbation theory, at 500 eV and Γ. They were interpolated to 4×4×4 wavevectors, with the long-ranged forces of the Born charges. A mode's diffusivity sums its couplings to the others by the heat flux, and we gave that sum's delta function a Gaussian's standard deviation of 1.3 meV, which is four spacings of the lower half of the modes. The modes have Bose–Einstein statistics, and the structure is frozen at every temperature. Anharmonicity, the long free paths of sound waves, any electrons' heat and a film's interfaces are left out.", "known_error": "It usually reads low, and it failed its check on films. For about 55 bulk oxide glasses at room temperature, it gave a median 0.8 of the measured value, and 0.65 to 1.1 for eight in ten. About a quarter of those were measured as diffusivities, which we multiplied by our own heat capacities. For 19 oxide and nitride films the median was 0.8 too, but that range was 0.5 to 1.6, and it predicted the changes between one laboratory's films no better than assuming none. In–Zn and In–Ga–Zn oxides read 0.45 to 0.75, and no oxide of Hf or Zr could be checked. Other temperatures are nearly unchecked, and the cold values can be much lower still, as Si₃N₄'s was at 100 K.", "at_300_k_w_per_m_k": 0.778, "along_x_y_and_z_at_300_k_w_per_m_k": [0.713, 0.792, 0.828], "by_temperature_w_per_m_k": {"100 K": 0.381, "150 K": 0.532, "200 K": 0.641, "250 K": 0.72, "300 K": 0.778, "400 K": 0.853, "500 K": 0.898, "600 K": 0.926}}, "dielectric_response": {"method": "Perturbation theory in r²SCAN+rVV10 by our DFT code, on a shifted 2×2×2 mesh, with the ions' part from the harmonic modes at Γ. One soft mode can dominate that part in a cell.", "known_error": "These weren't themselves checked against measurements. In 356 oxide cells both constants were a median 2% above those of a method in VASP, whose static constant erred by about 25% against measured oxides. That one was 1.6 to 1.8 times too high for five of nine films with much La or Zr, and only 0.4 to 0.6 of the four highest measured constants, those of Nb₂O₅, SrTa₂O₆, LaLuO₃ and a bismuth borate.", "electronic_dielectric_constant": 3.74, "static_dielectric_constant": 14.9, "mean_born_charges_e": {"O": -2.23, "Si": 3.6, "Zr": 4.95}}, "run_times": ["r²SCAN+rVV10 relaxation, perturbation theory with a field and Allen–Feldman sums in our DFT code (99 atoms): 493 s on 16 vCPUs (AMD EPYC)."]}